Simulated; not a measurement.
{"formula": "Mg4TiN4", "space_group": "P-1", "property": "point defect", "of": {"defect": "C on N's site", "site": ["N", "2i", 0.4929, 0.8088, 0.8915]}, "method": {"name": "HSE06 supercell at one k-point, with the atoms held where r²SCAN left them after a search in PBEsol, and corrected for its size", "program": "VASP 6.6.1, with our DFT code for the band gap and the permittivities, and pydefect 0.10.1 for the correction"}, "notes": ["Each charge's spin was chosen at a k-point that splits degenerate levels, and in PBEsol unless another came close there, so a higher one may be the true one. Only the nearest neighbours are listed, so longer bonds may be left out.", "The remaining notes are on the crystal's structure and ground state.", "The gap in r²SCAN is typically 20 to 30% too narrow, by our tests."], "caution": "Some of these results are doubtful; see the notes after them.", "structure": {"cell": {"a": 5.424, "b": 5.443, "c": 8.218, "alpha": 70.68, "beta": 83.59, "gamma": 68.87}, "sites": [["Mg", "2i", 0.2267, 0.3235, 0.2957], ["Mg", "2i", 0.2366, 0.5549, 0.9259], ["Mg", "2i", 0.242, 0.9793, 0.0867], ["Mg", "2i", 0.2548, 0.7401, 0.5028], ["Ti", "2i", 0.2222, 0.1072, 0.7301], ["N", "2i", 0.0063, 0.9148, 0.696], ["N", "2i", 0.01, 0.309, 0.8792], ["N", "2i", 0.3404, 0.3196, 0.5267], ["N", "2i", 0.4929, 0.8088, 0.8915]], "relaxed_in": "r²SCAN", "starting_structure": "a calculated one from the Materials Project"}, "values": {"host_band_gap_eV": 2.78, "stable_charges": [1, 0, -1], "transition_levels": [{"charges": "+1/0", "above_valence_band_eV": 0.66, "below_conduction_band_eV": 2.12}, {"charges": "0/-1", "above_valence_band_eV": 1.22, "below_conduction_band_eV": 1.56}]}, "ground_state": {"method": "r²SCAN", "program": "our DFT code", "energy_above_hull_meV_per_atom": 34, "magnetic_order": "none"}, "notes_on_the_results": {"notes": ["Charges from +1 to −1 were calculated, in a supercell of 72 atoms whose images lie 10.2 Å apart. There, at one mean-value k-point, away from Γ, VASP relaxed eleven defect structures with PBEsol, and then, with r²SCAN, the best at each charge that the defect held. A relaxation stops, often at its first step in the second functional, once it is predicted to gain under 4 meV more in the first or 8 meV in the second, and that gain is counted. One that runs out of steps may have up to 50 meV left. The size correction (after Kumagai and Oba) uses a static permittivity of 11.7 to 13.0 by axis. Of three sites it is on the one that is lowest at a charge of −1, by 0.21 and 0.27 eV in PBEsol. Its other charges were started only there, and on another site its levels may differ. Of the four sites that N has, only three were calculated.", "VASP then ran HSE06 on four of the defect's structures and on the perfect cell, with the atoms held. Those are the states that were stable in r²SCAN or might become so, and the hybrid hasn't tested any other charge. The valence-band top is the perfect cell's highest level, moved by r²SCAN's step from its k-point to the true top, and the gap of 2.8 eV is HSE06's by our DFT code.", "As the Fermi level rises through the gap, the defect's charge goes from +1 to 0, then −1. (+1/0) lies 0.66 eV above the valence-band top and 2.12 eV below the conduction-band bottom. (0/−1) lies 1.22 eV above the valence-band top and 1.56 eV below the conduction-band bottom.", "Counting from the valence-band top, the study from r²SCAN's energies, in the same gap, has (+1/0) at 0.77 eV; (0/−1) at 1.37 eV.", "At a charge of −1, it has 1 Ti at 1.99 Å and 5 Mg at 2.16 to 2.21 Å, where N had 1 Ti at 1.96 Å and 5 Mg at 2.15 to 2.23 Å. At a charge of 0, with one unpaired electron and 56% of the atoms' spin on one C, it has 1 Ti at 2.04 Å and 5 Mg at 2.21 to 2.26 Å, where N had 1 Ti at 1.96 Å and 5 Mg at 2.15 to 2.23 Å. At a charge of +1, with two unpaired electrons and 50% of the atoms' spin on one C, it has 1 Ti at 2.10 Å and 5 Mg at 2.24 to 2.33 Å, where N had 1 Ti at 1.96 Å and 5 Mg at 2.15 to 2.23 Å.", "HSE06 often makes so wide a gap too narrow, by a few tenths of an eV or, in the widest, by over 2 eV, so levels may lie further from one edge or both than is given, and one just inside the true gap may be missed."], "on_the_method": {"known_error": "Only two deep acceptors' levels were checked, which were 0.06 and 0.13 eV deeper than measured."}}, "run_times": {"this_property": ["Our DFT code, r²SCAN single point (18 atoms, 60 k-points): 14 s on 4 vCPUs (Intel Xeon 6975P-C).", "Our DFT code, HSE06 single point with band energies (18 atoms, 60 k-points, bands at 1 k-point): 93 s on 16 vCPUs (Intel Xeon).", "Our DFT code, r²SCAN single point with band energies (18 atoms, 120 k-points, bands at 4 k-points): 26 s on 4 vCPUs (Intel Xeon Platinum 8488C).", "Our DFT code, r²SCAN DFPT Γ-point phonons, permittivity and Born charges with their ground state (18 atoms, 75 k-points, further k-points of its own for the field's response): 61 s on 16 vCPUs (AMD EPYC).", "pydefect, finite-size charge corrections, 18 runs: 2 to 4 s each on 4 vCPUs (AMD EPYC), summing to 52 s.", "Its runs, timed or not, include those on the perfect crystal, and the semilocal search for the defect's structures."]}}